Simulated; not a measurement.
{"formula": "LaPt2Au4", "space_group": "I4/mmm", "property": "orbital make-up of the electronic states", "method": {"name": "r²SCAN, with Löwdin's projections of the states", "program": "our DFT code", "known_error": "In our tests on 61 crystals, our DFT code and VASP agreed within 0.05 eV on a centre and 1 point on a share nine times in ten, but another choice of orbitals often changes a share by 10 to 60% of itself, and typically moves a centre by 0.1 eV, or by 0.3 for an early metal's d and 0.7 for a metal's p."}, "notes": ["Our DFT code projects the states on free atoms' orbitals, made orthogonal by Löwdin's method, and our own script averages over energy, so counts and shares are approximate.", "A shell's centre is the mean energy of the middle 80% of its filled states, over all its element's atoms, and its marks are the means around their 10% and 90% points. Its count includes its share of the bonds, so a formally empty shell has one too.", "Energies are from the Fermi level, and states are counted down to −12 eV, or −17 for La 5d. A shell may have gaps between its marks, so its centre is a mean and needn't be a level. Weight in a distant band can pull a mark far out, and the centre too.", "Densities of states are of both spins, and are converged to about 5%, except beside narrow peaks and in dips. Those at the Fermi level are averaged over about 0.1 eV, so beside a steep edge they take in its tail.", "The rest of the states lies in shells that aren't named, such as most elements' outer s, or in no orbital, as between the atoms. Most metals' empty p shells aren't projected on, so their neighbours' counts and shares take in part of that weight.", "The d shell of La is wide enough to take in part of the neighbours' states, so its weight in the filled states and at the Fermi level can be too high.", "The f shell of La is empty in the free atom, so its count is mixed in from other states, and its weight in the filled states and at the Fermi level depends much on the projection.", "These states are calculated without spin–orbit coupling, which would split Au 5d and Pt 5d."], "values": {"filled_shells": {"La 5d": {"electrons_per_atom": 2.2, "centre_eV": -3.78, "lower_mark_eV": -6.6, "upper_mark_eV": -0.5}, "La 4f": {"electrons_per_atom": 0.2, "centre_eV": -3.23, "lower_mark_eV": -5.9, "upper_mark_eV": -0.5}, "Pt 5d": {"electrons_per_atom": 9.1, "centre_eV": -2.76, "lower_mark_eV": -5.6, "upper_mark_eV": -0.9}, "Au 5d": {"electrons_per_atom": 9.6, "centre_eV": -4.78, "lower_mark_eV": -6.3, "upper_mark_eV": -2.6}}, "states_at_the_fermi_level_per_eV_per_atom": 0.38, "mean_states_per_eV_per_atom_in_ranges_from_the_fermi_level": {"−1.5 to 0 eV": 0.67, "−0.3 to 0 eV": 0.31, "0 to 0.3 eV": 0.5, "0 to 1.5 eV": 0.48}, "shares_at_the_fermi_level_percent": {"La 5d": 26, "Pt 5d": 25, "Au 5d": 12, "La 4f": 3, "the rest": 34}, "states_at_the_fermi_level_per_eV_per_atom_of_its_element": {"La 5d": 0.69, "La 4f": 0.076, "Pt 5d": 0.33, "Au 5d": 0.08}}, "structure": {"cell": {"a": 6.995, "c": 5.48}, "sites": [["La", "2a", 0, 0, 0], ["Pt", "4d", 0, 0.5, 0.25], ["Au", "8h", 0.3024, 0.3024, 0]], "relaxed_in": "r²SCAN", "starting_structure": "a calculated one from the Alexandria database"}, "ground_state": {"method": "r²SCAN", "program": "our DFT code", "energy_above_hull_meV_per_atom": 96, "magnetic_order": "none"}, "notes_on_the_results": {"notes": ["Within 1.5 eV of the Fermi level the density of states, per eV and atom and averaged over about 0.1 eV, is highest (1.00) at −1.15 eV. Within 1.5 eV of the Fermi level it is lowest (0.29) at −0.25 eV."]}, "run_times": {"this_property": ["Our DFT code, r²SCAN single point with density of states (7 atoms, 8×8×8 k-mesh, 15×15×15 k-mesh for the density of states): 16 s on 16 vCPUs (Intel Xeon)."]}}